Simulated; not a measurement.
{"formula": "Gd5In3", "space_group": "I4/mcm", "property": "Bader charges", "method": {"name": "r²SCAN, with Bader's analysis of the density", "program": "our DFT code", "known_error": "In our tests on over 100 crystals, our DFT code's and VASP's mean charges of an element differed by 0.01 e in the median, and by about 0.3 e at most, in perchlorates, where our DFT code's match a calculation with all the electrons."}, "notes": ["Sites are numbered by element in the order of the structure's list, and are given only where an element's atoms differ by 0.05 e or more.", "A Bader charge is not an oxidation state: in a salt it's usually smaller, and in an alloy it also counts how the atoms share the space.", "Our own script averages the atoms' charges, and gives any maximum of the density on a bond between two like atoms of a non-metal or metalloid to those atoms.", "Electrons between the atoms, as in an electride, count as an atom's unless the density has a maximum there.", "The remaining notes are on the crystal's structure and ground state.", "r²SCAN can choose the wrong magnetic order in a metal."], "caution": "The crystal's structure or ground state is in some doubt; see the notes after the results.", "values": {"mean_charges_e": {"Gd": 1.11, "In": -1.85}, "charges_of_unlike_sites_e": {"Gd1": 0.79, "Gd2": 1.19, "In1": -1.59, "In2": -1.99}, "mean_basin_volumes_Å3": {"Gd": 23.3, "In": 39.0}}, "structure": {"cell": {"a": 12.37, "c": 6.105}, "sites": [["Gd", "4b", 0, 0.5, 0.25], ["Gd", "16k", 0.0822, 0.219, 0], ["In", "4a", 0, 0, 0.25], ["In", "8h", 0.1617, 0.6617, 0]], "relaxed_in": "r²SCAN", "starting_structure": "a calculated one from the Open Quantum Materials Database"}, "ground_state": {"method": "r²SCAN", "program": "our DFT code", "energy_above_hull_meV_per_atom": 9, "magnetic_order": "antiferromagnetic"}, "notes_on_the_results": {"notes": ["The remaining notes are on the crystal's structure and ground state.", "In its magnetic order, a distortion strains the crystal by up to 0.2% and shifts atoms by up to 0.01 Å, which is averaged out in the structure that is given."]}, "run_times": {"this_property": ["Our DFT code, r²SCAN single point with Bader charges (32 atoms, 96 k-points, spin-polarised): 6.6 min on 16 vCPUs (AMD EPYC)."]}}